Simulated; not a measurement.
{"formula": "ScMgZn2", "space_group": "Fm-3m", "property": "Bader charges", "method": {"name": "r²SCAN, with Bader's analysis of the density", "program": "our DFT code", "known_error": "In our tests on over 100 crystals, our DFT code's and VASP's mean charges of an element differed by 0.01 e in the median, and by about 0.3 e at most, in perchlorates, where our DFT code's match a calculation with all the electrons."}, "notes": ["A Bader charge is not an oxidation state: in a salt it's usually smaller, and in an alloy it also counts how the atoms share the space.", "Our own script averages the atoms' charges, and gives any maximum of the density on a bond between two like atoms of a non-metal or metalloid to those atoms.", "Electrons between the atoms, as in an electride, count as an atom's unless the density has a maximum there."], "structure": {"cell": {"a": 6.537}, "sites": [["Sc", "4a", 0, 0, 0], ["Mg", "4b", 0.5, 0.5, 0.5], ["Zn", "8c", 0.25, 0.25, 0.25]], "relaxed_in": "r²SCAN", "starting_structure": "a calculated one from the Open Quantum Materials Database"}, "values": {"mean_charges_e": {"Sc": 1.4, "Mg": 1.54, "Zn": -1.47}, "mean_basin_volumes_Å3": {"Sc": 12.3, "Mg": 6.2, "Zn": 25.7}}, "ground_state": {"method": "r²SCAN", "program": "our DFT code", "energy_above_hull_meV_per_atom": 0, "magnetic_order": "none"}, "run_times": {"this_property": ["Our DFT code, r²SCAN single point with Bader charges (4 atoms, 15×15×15 k-mesh): 9 s on 4 vCPUs (AMD EPYC)."]}}